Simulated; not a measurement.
{"formula": "HfNbAg", "space_group": "P4/nmm", "property": "electric field gradients and quadrupole couplings", "method": {"name": "r²SCAN", "program": "dft", "known_error": "In our tests on 74 crystals, 83 quadrupole couplings of various elements lay typically 10% from the measured ones, and within 25% four times in five, though small ones can be far off."}, "notes": ["The gradients are for atoms at rest. Vzz is the tensor's principal value of largest size. A coupling is the size of eQVzz/h, for the isotope's tabulated quadrupole moment Q (Stone, IAEA, INDC(NDS)-0833, 2021).", "Spin–orbit coupling is left out, which can move the gradients at and beside Hf. In our tests it moved some heavy elements' by next to nothing, and Bi's in Bi₂Se₃ by over half."], "caution": "Some of these results are doubtful; see the notes after them.", "structure": {"origin_choice": 2, "cell": {"a": 3.409, "c": 9.728}, "sites": [["Hf", "2c", 0.25, 0.25, 0.2459], ["Nb", "2c", 0.25, 0.25, 0.5772], ["Ag", "2c", 0.25, 0.25, 0.9227]], "relaxed_in": "r²SCAN", "starting_structure": "a calculated one from the Alexandria database"}, "values": {"sites": {"Hf": {"Vzz_1e21_V_per_m2": 7.04, "asymmetry": 0.0, "isotope": "177Hf", "quadrupole_coupling_size_MHz": 573, "highest_NQR_line_MHz": 123}, "Nb": {"Vzz_1e21_V_per_m2": 5.28, "asymmetry": 0.0, "Vzz_axis": "along c", "isotope": "93Nb", "quadrupole_coupling_size_MHz": 40.9, "highest_NQR_line_MHz": 6.81}, "Ag": {"Vzz_1e21_V_per_m2": -4.91, "asymmetry": 0.0}}}, "ground_state": {"method": "r²SCAN", "program": "dft", "energy_above_hull_meV_per_atom": 0, "magnetic_order": "none"}, "notes_on_the_results": {"notes": ["By Löwdin's projections, Nb's d orbitals hold 4.44 electrons, and dxy + dx²−y² − (dxz + dyz)/2 − dz² is +0.04, with z along the axis of Vzz. These counts move charge from anions to cations, so they compare only between sites with like neighbours, and to about 0.03 electron. A positive imbalance makes Vzz more positive, but uneven p orbitals, which aren't counted, often outweigh it.", "At Hf and Ag, a coarser mesh of k-points may change the gradient by up to a quarter, or by 0.04 × 10²¹ V/m² where it is small."]}, "run_times": {"this_property": ["r²SCAN single point with electric field gradients (6 atoms, 3,468 k-points): 14 s on 16 vCPUs (AMD EPYC).", "r²SCAN single point with electric field gradients (6 atoms, 1,690 k-points): 32 s on 4 vCPUs (AMD EPYC).", "r²SCAN single point (6 atoms, 768 k-points): 23 s on 4 vCPUs (AMD EPYC).", "Together these used 7.4 vCPU-minutes."]}}